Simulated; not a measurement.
{"formula": "PdTeO4", "space_group": "C2/c", "property": "spin–orbit splittings at the band edges", "method": {"name": "r²SCAN with spin–orbit coupling", "program": "dft", "known_error": "In our tests on 11 semiconductors with no atom heavier than tellurium, r²SCAN's split-off energies were typically 5% under the measured ones (in Carrier and Wei, arXiv:cond-mat/0403409), while its gaps are usually too narrow, and its spin splittings have had only one test against measurement (Sakano et al., arXiv:1205.3005)."}, "notes": ["The bands, and so the gap, were made self-consistent with spin–orbit coupling, with no atom moved.", "The crystal has an inversion, which with time reversal keeps every level twofold, so no band's spins are split.", "Coordinates of k are in the reciprocal axes of the conventional cell.", "The remaining notes are on the crystal's structure and ground state.", "In our tests on compounds of Rh, Ir, Pd, Pt or Au with oxygen or a halogen, the gap in r²SCAN was typically 30 to 50% narrower than HSE06's, which may itself be too wide."], "structure": {"cell": {"a": 8.417, "b": 7.208, "c": 6.479, "beta": 93.08}, "sites": [["Pd", "4c", 0.25, 0.25, 0], ["Te", "4e", 0, 0.5131, 0.25], ["O", "8f", 0.0202, 0.3226, 0.0372], ["O", "8f", 0.2163, 0.4287, 0.7677]], "relaxed_in": "r²SCAN", "starting_structure": "a calculated one from the Alexandria database"}, "values": {"r²SCAN_gap_without_the_coupling_eV": 1.31, "r²SCAN_gap_with_the_coupling_eV": 1.26, "valence_top_at": "near k = (0.44, 0.03, −0.14)", "conduction_bottom_at": "Γ", "valence_spin_splitting_meV": 0, "valence_spin_splitting_coefficient_α_eV_Å": 0, "conduction_spin_splitting_meV": 0, "conduction_spin_splitting_coefficient_α_eV_Å": 0}, "ground_state": {"method": "r²SCAN", "program": "dft", "energy_above_hull_meV_per_atom": 165, "magnetic_order": "none"}, "notes_on_the_results": {"notes": ["Without the coupling, neither edge is a threefold level that lies clear of the other bands, so no split-off energy is given.", "The remaining notes are on the crystal's structure and ground state.", "Another structure of this formula, one built by analogy with a form of NiTeO₄, in space group P2_1/c, lies 97 meV per atom below the crystal."]}, "run_times": {"this_property": ["r²SCAN+SOC single point with band energies (12 atoms, 48 k-points, with a search for the band edges over many further k-points): 7 s on 16 vCPUs (AMD EPYC)."]}}